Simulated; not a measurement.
{"formula": "CaCu2SiS4", "space_group": "I-42m", "property": "orbital make-up of the electronic states", "method": {"name": "r²SCAN, with Löwdin's projections of the states", "program": "our DFT code", "known_error": "In our tests on 61 crystals, our DFT code and VASP agreed within 0.05 eV on a centre and 1 point on a share nine times in ten, but another choice of orbitals often changes a share by 10 to 60% of itself, and typically moves a centre by 0.1 eV, or by 0.3 for an early metal's d and 0.7 for a metal's p."}, "notes": ["Our DFT code projects the states on free atoms' orbitals, made orthogonal by Löwdin's method, and our own script averages over energy, so counts and shares are approximate.", "A shell's centre is the mean energy of the middle 80% of its filled states, over all its element's atoms, and its marks are the means around their 10% and 90% points. Its count includes its share of the bonds, so a formally empty shell has one too.", "Energies are from the valence-band top, and states are counted down to −12 eV, or −17 for Si 3p and S 3p. A shell may have gaps between its marks, so its centre is a mean and needn't be a level. Weight in a distant band can pull a mark far out, and the centre too.", "The shares of the highest filled and the lowest empty state are means over any states that are degenerate with them. Those within 0.3 eV can differ, since a flatter band nearby can outweigh that state.", "The rest of the states lies in shells that aren't named, such as most elements' outer s, or in no orbital, as between the atoms. Most metals' empty p shells aren't projected on, so their neighbours' counts and shares take in part of that weight.", "The empty d shell of Ca is projected on for the shares, and not for the counts.", "The d shell of Ca is wide enough to take in part of the neighbours' states, so its weight in the filled states can be too high.", "The remaining notes are on the crystal's structure and ground state.", "r²SCAN puts Cu's and Ag's filled d levels too high, so such a compound's gap is typically 0.6 to 1.1 eV too narrow, and can close."], "structure": {"cell": {"a": 5.876, "c": 9.074}, "sites": [["Ca", "2a", 0, 0, 0], ["Cu", "4d", 0, 0.5, 0.25], ["Si", "2b", 0, 0, 0.5], ["S", "8i", 0.2064, 0.2064, 0.3614]], "relaxed_in": "r²SCAN", "starting_structure": "a calculated one from the Alexandria database"}, "values": {"filled_shells": {"Cu 3d": {"electrons_per_atom": 9.8, "centre_eV": -1.77, "lower_mark_eV": -3.7, "upper_mark_eV": -0.7}, "Si 3p": {"electrons_per_atom": 2.2, "centre_eV": null, "lower_mark_eV": null, "upper_mark_eV": -3.1}, "S 3p": {"electrons_per_atom": 4.9, "centre_eV": -4.0, "lower_mark_eV": -6.5, "upper_mark_eV": -1.2}}, "shares_within_0.3_eV_of_the_valence_band_top_percent": {"Cu 3d": 52, "S 3p": 41, "Ca 3d": 1, "Si 3p": 1, "the rest": 5}, "shares_within_0.3_eV_of_the_conduction_band_bottom_percent": {"Ca 3d": 34, "S 3p": 13, "Si 3p": 10, "Cu 3d": 4, "the rest": 38}, "shares_of_the_highest_filled_state_percent": {"Cu 3d": 49, "S 3p": 46, "the rest": 4}, "shares_of_the_lowest_empty_state_percent": {"Ca 3d": 43, "S 3p": 18, "Cu 3d": 6, "the rest": 33}}, "ground_state": {"method": "r²SCAN", "program": "our DFT code", "energy_above_hull_meV_per_atom": 42, "magnetic_order": "none"}, "notes_on_the_results": {"notes": ["Part of Si 3p lies far down, among the s bands, which pull its lower mark down to −13.9 eV, and can pull its centre too, which comes out at −8.02 eV, so neither is given as a value."]}, "run_times": {"this_property": ["Our DFT code, r²SCAN single point with density of states, 2 runs (8 atoms, 6×6×6 k-mesh, 12×12×12 k-mesh for the density of states): 17 to 18 s each on 16 vCPUs (AMD EPYC).", "Of these, the runs added for the analysis of the shells (methods run: r²SCAN) used 4.5 vCPU-minutes.", "Of these, the runs added for the analysis of the band edges (methods run: r²SCAN) used 4.8 vCPU-minutes.", "A calculation may also rest on runs that weren't added for it."]}}